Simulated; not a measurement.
{"formula": "Pd3Pt2Ga2", "space_group": "C2/m", "property": "Bader charges", "method": {"name": "r²SCAN, with Bader's analysis of the density", "program": "our DFT code", "known_error": "In our tests on over 100 crystals, our DFT code's and VASP's mean charges of an element differed by 0.01 e in the median, and by about 0.3 e at most, in perchlorates, where our DFT code's match a calculation with all the electrons."}, "notes": ["Sites are numbered by element in the order of the structure's list, and are given only where an element's atoms differ by 0.05 e or more.", "A Bader charge is not an oxidation state: in a salt it's usually smaller, and in an alloy it also counts how the atoms share the space.", "Our own script averages the atoms' charges, and gives any maximum of the density on a bond between two like atoms of a non-metal or metalloid to those atoms.", "Electrons between the atoms, as in an electride, count as an atom's unless the density has a maximum there.", "The values leave out spin–orbit coupling."], "structure": {"cell": {"a": 8.351, "b": 3.978, "c": 6.495, "beta": 105.17}, "sites": [["Pd", "2a", 0, 0, 0], ["Pd", "4i", 0.1343, 0, 0.4325], ["Pt", "4i", 0.3977, 0, 0.244], ["Ga", "4i", 0.3028, 0, 0.826]], "relaxed_in": "r²SCAN", "starting_structure": "a calculated one from the Alexandria database"}, "values": {"mean_charges_e": {"Pd": -0.13, "Pt": -0.63, "Ga": 0.83}, "charges_of_unlike_sites_e": {"Pd1": -0.17, "Pd2": -0.11}, "mean_basin_volumes_Å3": {"Pd": 15.1, "Pt": 18.7, "Ga": 10.7}}, "ground_state": {"method": "r²SCAN", "program": "our DFT code", "energy_above_hull_meV_per_atom": 47, "magnetic_order": "none"}, "run_times": {"this_property": ["Our DFT code, r²SCAN single point with Bader charges (7 atoms, 810 k-points): 39 s on 4 vCPUs (AMD EPYC)."]}}